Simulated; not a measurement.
{"formula": "HgCdI4", "space_group": "P-4m2", "property": "orbital make-up of the electronic states", "method": {"name": "r²SCAN+rVV10, with Löwdin's projections of the states", "program": "our DFT code", "known_error": "In our tests on 61 crystals, our DFT code and VASP agreed within 0.05 eV on a centre and 1 point on a share nine times in ten, but another choice of orbitals often changes a share by 10 to 60% of itself, and typically moves a centre by 0.1 eV, or by 0.3 for an early metal's d and 0.7 for a metal's p."}, "notes": ["Our DFT code projects the states on free atoms' orbitals, made orthogonal by Löwdin's method, and our own script averages over energy, so counts and shares are approximate.", "A shell's centre is the mean energy of the middle 80% of its filled states, over all its element's atoms, and its marks are the means around their 10% and 90% points. Its count includes its share of the bonds, so a formally empty shell has one too.", "In our tests against measurement (in arXiv:1505.05245 and arXiv:2007.11150), r²SCAN put the d states of Zn and Cd 1.6 to 3.2 eV too high.", "Energies are from the valence-band top, and states are counted down to −17 eV. A shell may have gaps between its marks, so its centre is a mean and needn't be a level. Weight in a distant band can pull a mark far out, and the centre too.", "The shares of the highest filled and the lowest empty state are means over any states that are degenerate with them. Those within 0.3 eV can differ, since a flatter band nearby can outweigh that state.", "These states are calculated without spin–orbit coupling, which would split Hg 5d and I 5p.", "The remaining notes are on the crystal's structure and ground state.", "The gap of a halide in r²SCAN+rVV10 is typically 25 to 35% too narrow, by our tests.", "With spin–orbit coupling a gap in r²SCAN+rVV10 is usually too narrow, so it needn't be nearer the real one than the gap without."], "caution": "Some of these results are doubtful; see the notes after them.", "structure": {"cell": {"a": 4.391, "c": 12.59}, "sites": [["Hg", "1a", 0, 0, 0], ["Cd", "1c", 0.5, 0.5, 0.5], ["I", "2g", 0, 0.5, 0.1405], ["I", "2g", 0, 0.5, 0.6386]], "relaxed_in": "r²SCAN+rVV10", "starting_structure": "a calculated one from the Open Quantum Materials Database"}, "values": {"filled_shells": {"Hg 5d": {"electrons_per_atom": 10.0, "centre_eV": -6.18, "lower_mark_eV": -6.5, "upper_mark_eV": -5.4}, "Cd 4d": {"electrons_per_atom": 10.0, "centre_eV": -7.98, "lower_mark_eV": -8.2, "upper_mark_eV": -7.8}, "I 5p": {"electrons_per_atom": 5.5, "centre_eV": -1.59, "lower_mark_eV": -3.8, "upper_mark_eV": -0.5}}, "shares_within_0.3_eV_of_the_valence_band_top_percent": {"I 5p": 96, "Hg 5d": 3, "the rest": 1}, "shares_within_0.3_eV_of_the_conduction_band_bottom_percent": {"I 5p": 38, "the rest": 62}, "shares_of_the_highest_filled_state_percent": {"I 5p": 96, "Hg 5d": 3, "Cd 4d": 1}, "shares_of_the_lowest_empty_state_percent": {"I 5p": 33, "the rest": 67}}, "ground_state": {"method": "r²SCAN+rVV10", "program": "our DFT code", "energy_above_hull_meV_per_atom": 17, "magnetic_order": "none"}, "notes_on_the_results": {"notes": ["The rest of the states lies in shells that aren't named, such as most elements' outer s, or in no orbital, as between the atoms. At the conduction-band bottom it is so large that the named shells are a poor description. Most metals' empty p shells aren't projected on, so their neighbours' counts and shares take in part of that weight."]}, "run_times": {"this_property": ["Our DFT code, r²SCAN+rVV10 single point with density of states (6 atoms, 108 k-points, 845-point k-mesh for the density of states): 14 s on 16 vCPUs (AMD EPYC)."]}}